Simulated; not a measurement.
{"formula": "LaPa3N6", "space_group": "P2_1/m", "property": "relaxed structure and formation energy", "method": {"name": "r²SCAN", "program": "dft", "known_error": "On compounds of Pa to Cm in our tests, with or without rVV10, it missed over 50 measured formation enthalpies by 0.07 to 0.08 eV per atom and 147 volumes by 2.2% on average. Its competing phases and elements may have used any of our builds. Put on one zero, their energies agreed within 0.13 meV per atom in nine of ten, but about one magnetic run in fifty ended in another state."}, "notes": ["A learned potential took the relaxation's first steps, and DFT finished it. No distortion of lower symmetry was looked for, except any that an order of spins or orbitals brings, so the crystal may be unstable against one.", "The values with spin–orbit coupling rest on a further run, with no atom moved. All the others leave it out. With Pa to Cm we haven't tested the coupling's effect on the formation energy against measurement, and it can differ much between functionals and between programs.", "The hull is built from a list of measured and predicted phases of these elements, in the same method. Most of those were relaxed by a learned potential and then loosely by DFT, which in a few left the potential's cell as it was.", "In our tests the cohesive energies of Th to Cm missed by up to 1 eV per atom.", "A label such as Pa1 counts that element's sites, in the structure's order.", "The formation energy is relative to double hcp La, tetragonal Pa and N₂ molecules.", "Our list of phases has no other structure of this formula, so none was compared.", "Few compounds of Pa have been made, so a missing competing phase is likelier than usual.", "Protactinium has no stable isotope, so this crystal is radioactive.", "The gap in r²SCAN is typically 20 to 30% too narrow, by our tests."], "values": {"formation_energy_eV_per_atom": -1.883, "energy_above_hull_meV_per_atom": 0, "cohesive_energy_eV_per_atom": 7.06, "band_gap_eV": 1.17, "gap_is_direct": false, "least_direct_gap_eV": 1.44, "density_g_per_cm3": 9.99, "volume_Å3_per_atom": 15.22, "magnetic_order": "none", "formation_energy_with_spin_orbit_eV_per_atom": -1.909, "band_gap_with_spin_orbit_eV": 1.07, "least_direct_gap_with_spin_orbit_eV": 1.42, "dimensions_of_bonding": 3, "is_polar": false, "nearest_neighbours_Å": {"Pa–N": 2.23, "La–N": 2.52}, "neighbours": {"La": "7 N at 2.52 to 2.84 Å, 7 Pa at 3.56 to 3.95 Å and 4 La (2 at 3.60 and 2 at 3.85 Å) [1 more N at 3.53 Å]", "Pa1": "6 N at 2.24 to 2.39 Å, 6 Pa (2 at 3.60, 2 at 3.62 and 2 at 3.69 Å) and 3 La (1 at 3.62 and 2 at 3.95 Å) [PaN₆ octahedron, angles 77 to 106°]", "Pa2": "7 N at 2.23 to 2.55 Å, 9 Pa at 3.60 to 3.85 Å and 1 La at 3.60 Å", "Pa3": "7 N at 2.25 to 2.48 Å, 3 La (1 at 3.56 and 2 at 3.83 Å) and 7 Pa at 3.60 to 3.85 Å", "N1": "2 Pa at 2.48 Å and 3 La (1 at 2.52 and 2 at 2.63 Å)", "N2": "4 Pa (1 at 2.29, 2 at 2.31 and 1 at 2.37 Å)", "N3": "4 Pa (1 at 2.23, 2 at 2.25 and 1 at 2.36 Å)", "N4 and N6": "3 Pa at 2.24 to 2.39 Å and 2 La at 2.79 to 2.84 Å", "N5": "4 Pa (2 at 2.25, 1 at 2.37 and 1 at 2.55 Å)"}, "lowest_mixture_of_other_formulas": [{"formula": "La3Pa3N8", "space_group": "Pm", "share_of_atoms": 0.467, "formation_energy_eV_per_atom": -1.807, "structure_is_from": "our own calculations"}, {"formula": "Pa7N12", "space_group": "R-3", "share_of_atoms": 0.372, "formation_energy_eV_per_atom": -1.9, "structure_is_by_analogy": true}, {"formula": "Pa16N25", "space_group": "R3", "share_of_atoms": 0.161, "formation_energy_eV_per_atom": -1.964, "structure_is_by_analogy": true}], "energy_above_that_mixture_meV_per_atom": -16}, "structure": {"cell": {"a": 9.325, "b": 3.596, "c": 9.418, "beta": 105.4}, "sites": [["La", "2e", 0.0723, 0.25, 0.1861], ["Pa", "2e", 0.17, 0.25, 0.5842], ["Pa", "2e", 0.4719, 0.25, 0.3227], ["Pa", "2e", 0.6819, 0.25, 0.0213], ["N", "2e", 0.1277, 0.25, 0.9385], ["N", "2e", 0.4024, 0.25, 0.5468], ["N", "2e", 0.4509, 0.25, 0.0807], ["N", "2e", 0.6919, 0.25, 0.7792], ["N", "2e", 0.7313, 0.25, 0.2812], ["N", "2e", 0.9283, 0.25, 0.5804]], "relaxed_in": "r²SCAN", "before_relaxation": {"source": "a calculated one from the Alexandria database", "space_group": "P2_1/m", "cell": {"a": 9.342, "b": 3.605, "c": 9.438, "beta": 105.37}, "sites": [["La", "2e", 0.0719, 0.25, 0.1849], ["Pa", "2e", 0.1701, 0.25, 0.5837], ["Pa", "2e", 0.4714, 0.25, 0.3226], ["Pa", "2e", 0.6819, 0.25, 0.0217], ["N", "2e", 0.1264, 0.25, 0.9381], ["N", "2e", 0.4032, 0.25, 0.5473], ["N", "2e", 0.4505, 0.25, 0.0801], ["N", "2e", 0.6921, 0.25, 0.7799], ["N", "2e", 0.7301, 0.25, 0.2812], ["N", "2e", 0.9278, 0.25, 0.5795]]}}, "notes_on_the_results": {"notes": ["Through its 7 N, La shares faces with 2 La, edges with 2 La and 5 Pa, and corners with 8 Pa. Through its 6 N, Pa1 shares edges with 1 La and 6 Pa, and corners with 4 La and 3 Pa (Pa–N–Pa 121 to 129°). Through its 7 N, Pa2 shares edges with 1 La and 9 Pa, and corners with 2 La and 1 Pa. Through its 7 N, Pa3 shares edges with 3 La and 7 Pa, and corners with 2 La and 2 Pa.", "The relaxed crystal is itself among the listed phases, one from Alexandria.", "No moments survive from a start with parallel spins.", "The band gap is indirect, from a point near k = (0.01, 0.44, 0.02) to Γ. The least direct gap lies at Γ. Here k is in the reciprocal axes of the conventional cell."]}, "run_times": {"relaxation_and_ground_state": ["The learned potential PET-MAD, first guess at the structure, which DFT may not use (20 atoms): 14 s on 4 vCPUs (AMD EPYC).", "r²SCAN single point, 2 runs (20 atoms): 10 s (24 k-points) and 35 s (36 k-points, spin-polarised) on 4 vCPUs.", "r²SCAN single point (20 atoms, 120 k-points): 7 s on 16 vCPUs (AMD EPYC).", "r²SCAN relaxation (20 atoms, 36 k-points, 7 steps): 11 s on 16 vCPUs (AMD EPYC).", "r²SCAN single point with band energies (20 atoms, 36 k-points, bands at 93 k-points): 22 s on 16 vCPUs (AMD EPYC).", "r²SCAN single point with band energies, 2 runs (20 atoms, 36 k-points): 19 s (bands at 15 k-points) and 37 s (bands at 20 k-points) on 4 vCPUs.", "r²SCAN+SOC single point with band energies (20 atoms, 24 k-points, bands at 14 k-points): 18 s on 16 vCPUs (AMD EPYC).", "Together these used 23 vCPU-minutes."]}}